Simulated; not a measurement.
{"formula": "Fe3Pt2", "space_group": "Fdd2", "property": "plasma frequency and Fermi velocity", "method": {"name": "r²SCAN", "program": "The DFT code and BoltzTraP2 26.3.1", "known_error": "In our tests on 28 metals, its plasma frequencies missed the measured ones by 13% in the median and were mostly too high, most of all in the magnets Fe and FeSn, at 1.7 and 2.6 times the measured."}, "notes": ["BoltzTraP2 interpolated the bands from 660 irreducible k-points. The sums over the Fermi surface are at 300 K, without spin–orbit coupling. The plasma frequency is Drude's, unscreened. All electrons are taken to have one mean free path λ, which isn't calculated. Correlations that make electrons heavier are left out.", "These are the figures of the magnetic order that is given, and can change much with that order.", "The remaining notes are on the crystal's structure and ground state.", "r²SCAN puts the magnetic metals Cr, Fe and Co too low in energy beside many of their compounds, so one that has been made can seem unstable, most of all where that element is among its competing phases.", "r²SCAN can give a metal moments that are too large, or that the real one lacks, and can choose the wrong order."], "caution": "The crystal's structure or ground state is in some doubt; see the notes after the results.", "values": {"plasma_frequency_eV": 4.59, "rms_fermi_velocity_1e5_m_per_s": 5.01, "resistivity_times_mean_free_path_1e-16_ohm_m2": 16.7, "lowest_plasma_frequency_eV": 4.25, "highest_plasma_frequency_eV": 5.08, "resistivity_times_mean_free_path_along_best_axis_1e-16_ohm_m2": 12.7, "resistivity_times_mean_free_path_along_worst_axis_1e-16_ohm_m2": 20.5, "spin_polarisation_of_current_percent": 90}, "structure": {"cell": {"a": 8.852, "b": 12.871, "c": 4.84}, "sites": [["Fe", "8a", 0, 0, 0], ["Fe", "16b", 0.0277, 0.1007, 0.4605], ["Pt", "16b", 0.0247, 0.1979, 0.9432]], "relaxed_in": "r²SCAN", "starting_structure": "a calculated one from the Alexandria database"}, "ground_state": {"method": "r²SCAN", "program": "dft", "energy_above_hull_meV_per_atom": 108, "magnetic_order": "ferromagnetic"}, "notes_on_the_results": {"notes": ["The plasma frequency is 5.08 eV along c, 4.40 along a and 4.25 along b, with a root mean square of 4.59.", "The resistivity times λ is 12.7 × 10⁻¹⁶ Ω m² along c, 19.4 along a and 20.5 along b, with a harmonic mean of 16.7.", "The mean plasma frequency is 4.47 eV for the majority spin and 1.04 eV for the minority spin, which add in squares. In these sums the two spins have 0.14 and 0.31 states per eV and atom, with root-mean-square velocities of 8.76 and 1.37 × 10⁵ m/s. With one relaxation time, the current's spin polarisation is 90%, in favour of the majority spin.", "The remaining notes are on the crystal's structure and ground state.", "The search of magnetic orders also led to another form, with space group Cc and 13.74 Å³ per atom, which is 11 meV per atom lower.", "Another structure of this formula, one built by analogy with a form of Fe₃Ni₂, in space group P4/mmm, lies 91 meV per atom below the crystal."]}, "run_times": {"this_property": ["r²SCAN single point with band energies, 6 runs (10 atoms, 675 k-points, spin-polarised): from 43 s (bands at 110 k-points) to 68 s (bands at 320 k-points) on 16 vCPUs, summing to 6.2 min.", "BoltzTraP2, band interpolation and Boltzmann transport, 3 runs (10 atoms): from 29 s (13 bands, 264 irreducible k-points) to 45 s (15 bands, 110 irreducible k-points) on 4 vCPUs (AMD EPYC), summing to 1.9 min.", "Together these used 1.8 vCPU-hours."]}}